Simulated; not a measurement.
{"formula": "Te", "space_group": "P3_121", "property": "point defect", "of": {"defect": "interstitial H"}, "method": {"name": "HSE06 supercell at one k-point, with the atoms relaxed from where r²SCAN+rVV10 left them after a search in PBEsol, and corrected for its size, with r²SCAN+rVV10's changes of energy in a larger supercell of 117 atoms", "program": "VASP 6.6.1, with our DFT code for the band gap and the permittivities, our DFT code for the step to the valence-band top and the gap's change on relaxing, and pydefect 0.10.1 for the correction", "known_error": "Hydrogen's levels were 0.09 eV from measured ones on average in eight semiconductors; those tests had no larger supercell and no relaxation in the hybrid. Any check of this hybrid's levels against measurement, here or in the notes, used r²SCAN's step from the supercell's highest filled level to the valence-band top. None was repeated with the hybrid's own step, which is used here. That step is calculated in our DFT code, and is taken to be the same in VASP."}, "notes": ["Only the nearest neighbours are listed, so longer bonds may be left out.", "The remaining notes are on the crystal's structure and ground state.", "The ground state's two gaps alone don't show whether spin–orbit coupling has inverted the bands.", "With spin–orbit coupling a gap in r²SCAN+rVV10 is usually too narrow, unless the bands are inverted, so it needn't be nearer the real one than the gap without."], "caution": "Some of these results are doubtful; see the notes after them.", "structure": {"cell": {"a": 4.466, "c": 5.949}, "sites": [["Te", "3a", 0.2649, 0, "1/3"]], "relaxed_in": "r²SCAN+rVV10", "starting_structure": "a measured one from the Crystallography Open Database"}, "values": {"host_band_gap_eV": 0.6, "stable_charges": [1, 0, -1], "transition_levels": [{"charges": "+1/0", "above_valence_band_eV": 0.54, "below_conduction_band_eV": 0.06}, {"charges": "0/-1", "above_valence_band_eV": 0.59, "below_conduction_band_eV": 0.01}]}, "ground_state": {"method": "r²SCAN+rVV10", "program": "our DFT code", "energy_above_hull_meV_per_atom": 0, "magnetic_order": "none"}, "notes_on_the_results": {"notes": ["Charges from +1 to −1 were calculated, in a supercell of 54 atoms whose images lie 13.4 Å apart. There, at one mean-value k-point, away from Γ, VASP relaxed eleven defect structures with PBEsol, and then, with r²SCAN+rVV10, the best at each charge that the defect held. A relaxation stops, often at its first step in the second functional, once it is predicted to gain under 4 meV more in the first or 8 meV in the second, and that gain is counted. One that runs out of steps may have up to 50 meV left. The size correction (after Kumagai and Oba) uses a static permittivity of 38 to 54 by axis. Across a direct gap of only 0.34 eV that permittivity may be too large, and so the correction too small.", "VASP then relaxed the perfect cell and three of the defect's structures in HSE06, on the same lattice but without dispersion forces. The perfect cell's atoms moved by up to 0.04 Å, which gained 0.27 eV, and the defect's structures were given the same moves beforehand. The valence-band top is the perfect cell's highest level, moved by HSE06's own step from its k-point to the true top, and the gap of 0.6 eV is HSE06's by our DFT code. These values leave out spin–orbit coupling, which narrows the ground state's gap by 0.18 eV. The step from the perfect cell's highest filled level to the valence-band top is 0.35 eV, by two HSE06 runs in our DFT code: the relaxed perfect supercell at its one k-point, and the crystal's own cell on a k-mesh, with its atoms given that part of the supercell's moves which keeps the crystal's symmetry. Having only one k-point shifts that level, usually downwards through the exact exchange, and counting the step from it cancels that error.", "With r²SCAN+rVV10, VASP also relaxed the states that are stable or nearly so in a larger supercell, of 117 atoms whose images lie 17.2 Å apart, and corrected them likewise. That changed their energies by +0.02 eV at +1, +0.01 eV at 0 and +0.11 eV at −1. HSE06 wasn't run in that cell, and its energies at those charges are given the same changes.", "As the Fermi level rises through the gap, the defect's charge goes from +1 to 0, then −1. (+1/0) lies 0.54 eV above the valence-band top and 0.06 eV below the conduction-band bottom. (0/−1) lies 0.59 eV above the valence-band top and 0.01 eV below the conduction-band bottom.", "Counting from the valence-band top, the study from r²SCAN+rVV10's energies, in the same gap, has (+1/−1) at 0.47 eV.", "At a charge of +1, it has 1 Te at 1.68 Å. At a charge of 0, with one unpaired electron and 50% of the atoms' spin on two Te, it has 2 Te at 1.89 Å. At a charge of −1, it has 2 Te at 1.90 Å.", "The defect's own relaxation in HSE06 gained 0.04 eV at +1, 0.04 eV at 0 and 0.06 eV at −1.", "From H₂ gas at 1000 K and 1 bar, whatever else that would form, H⁺ costs 1.38 eV with the Fermi level at the valence-band top.", "The charge 0 is stable by only 0.02 eV, which is within this method's error, so it may not be stable at all. The level (0/−1) lies so near the conduction-band bottom that the charge −1 may not be stable.", "The remaining notes are on the crystal's structure and ground state.", "Learned potentials relaxed some other structures of this formula and put them higher, and DFT didn't calculate them, so one may still be lower.", "In r²SCAN+rVV10, a gap as narrow as this crystal's is often half the real one, or less."]}, "run_times": {"this_property": ["Our DFT code, r²SCAN single point, 2 runs (3 atoms): 4 s (100 k-points) and 4 s (525 k-points) on 4 vCPUs.", "Our DFT code, r²SCAN single point with band energies, 5 runs (3 atoms): from 6 s (288 k-points, bands at 14 k-points) to 12 s (288 k-points, bands at 132 k-points) on 4 vCPUs, summing to 43 s.", "Our DFT code, HSE06 single point with band energies (3 atoms, 144 k-points, bands at 3 k-points): 27 s on 16 vCPUs (AMD EPYC).", "Our DFT code, r²SCAN DFPT Γ-point phonons, permittivity and Born charges with their ground state (3 atoms, 525 k-points, 972-point k-mesh for the density and further k-points of its own for the field's response): 2.9 min on 4 vCPUs (Intel Xeon Platinum 8259CL).", "pydefect, finite-size charge corrections, 15 runs: 2 to 4 s each on 4 vCPUs (AMD EPYC), summing to 42 s.", "Our DFT code, HSE06 single point of the perfect supercell for the step to the valence-band top (54 atoms, 1 k-point): 19 s on 16 vCPUs (Intel Xeon).", "Our DFT code, HSE06 single point with band edges, on the relaxed atoms, for the step to the valence-band top (3 atoms, 245 k-points): 10 s on 16 vCPUs (Intel Xeon).", "Our DFT code, HSE06 single point with band edges for the step to the valence-band top (3 atoms, 245 k-points): 51 s on 16 vCPUs (Intel Xeon).", "Its runs, timed or not, include those on the perfect crystal, and the semilocal search for the defect's structures."]}}